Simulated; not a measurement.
{"formula": "HgRu(SO4)2", "space_group": "P-1", "property": "band gap", "method": {"name": "HSE06, without phonons or spin–orbit coupling", "program": "dft", "known_error": "In our one test on a magnet of a 4d or 5d metal HSE06's gap was about 2 eV wider than the measured one, and in 44 magnetic insulators of 3d metals it missed by 0.7 eV on average."}, "notes": ["Whether the gap is direct is judged in the zone of the magnetic cell, which is twice as large as the crystal's primitive cell and folds its bands.", "Spin–orbit coupling, which is left out, may change this gap.", "An atomic sphere holds only a third to three quarters of a 4d or 5d ion's spin.", "The remaining notes are on the crystal's structure and ground state.", "The magnetic orders were compared without spin–orbit coupling, which is strong on Ru, and can change which is lowest.", "r²SCAN can choose the wrong magnetic order, or give one to a crystal that really has none."], "caution": "Some of these results are doubtful; see the notes after them.", "structure": {"cell": {"a": 4.765, "b": 4.823, "c": 8.029, "alpha": 84.32, "beta": 85.13, "gamma": 64.89}, "sites": [["Hg", "1a", 0, 0, 0], ["Ru", "1b", 0, 0, 0.5], ["S", "2i", 0.3768, 0.3777, 0.3029], ["O", "2i", 0.2416, 0.2591, 0.4506], ["O", "2i", 0.2704, 0.7897, 0.6932], ["O", "2i", 0.2879, 0.3423, 0.1422], ["O", "2i", 0.2961, 0.7078, 0.3263]], "relaxed_in": "r²SCAN", "starting_structure": "a calculated one from the Alexandria database"}, "values": {"band_gap_eV": 1.32, "gap_type": "indirect", "least_direct_gap_eV": 1.49, "band_gap_with_spin_orbit_eV": null, "sizes_of_the_largest_moments_within_atomic_spheres_μB": {"Ru": 0.65, "Hg": 0.4}}, "ground_state": {"method": "r²SCAN", "program": "dft", "energy_above_hull_meV_per_atom": 74, "band_gap_eV": 0.43, "band_gap_with_spin_orbit_eV": 0.43, "magnetic_order": "antiferromagnetic"}, "notes_on_the_results": {"notes": ["HSE06 can hold up moments and open a false gap in a compound of a 4d or 5d metal that is really a metal, as many ruthenates and molybdates are.", "HSE06 with spin–orbit coupling isn't set up here for magnets. The change that the coupling makes in r²SCAN would leave a gap of 1.32 eV, but what it does to this partly filled shell there needn't hold in HSE06.", "The remaining notes are on the crystal's structure and ground state.", "The crystal's relaxation began in space group C2/m with 12 atoms in the primitive cell, and didn't keep that symmetry.", "Against the structure on which the magnetic orders were first compared, the lowest one's relaxation strains the crystal by up to 4.0% and shifts atoms by up to 0.29 Å."]}, "run_times": {"this_property": ["HSE06 single point with band energies (24 atoms, 30 k-points, bands at 8 k-points, spin-polarised): 94 s on 16 vCPUs (Intel Xeon)."]}}